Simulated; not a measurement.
{"formula": "ErSb", "space_group": "Pm-3m", "property": "plasma frequency and Fermi velocity", "method": {"name": "r²SCAN+rVV10", "program": "Our DFT code and BoltzTraP2 26.3.1", "known_error": "In our tests on 28 metals, its plasma frequencies missed the measured ones by 13% in the median and were mostly too high, most of all in the magnets Fe and FeSn, at 1.7 and 2.6 times the measured."}, "notes": ["BoltzTraP2 interpolated the bands from 891 irreducible k-points. The sums over the Fermi surface are at 300 K, without spin–orbit coupling. The plasma frequency is Drude's, unscreened. All electrons are taken to have one mean free path λ, which isn't calculated. Correlations that make electrons heavier are left out.", "The remaining notes are on the crystal's structure and ground state.", "Er is calculated as trivalent, with its 4f electrons held in the core, so their moment and levels are left out. Its PAW file is pslibrary's, regenerated with an added f projector that was set by agreement with VASP.", "The ground state's values with spin–orbit coupling are our DFT code's without it, plus the changes that VASP finds in r²SCAN, since our DFT code can't add it with our PAW files that hold 4f electrons in the core."], "structure": {"cell": {"a": 3.739}, "sites": [["Er", "1a", 0, 0, 0], ["Sb", "1b", 0.5, 0.5, 0.5]], "relaxed_in": "r²SCAN+rVV10", "starting_structure": "a calculated one from the Open Quantum Materials Database"}, "values": {"plasma_frequency_eV": 4.14, "rms_fermi_velocity_1e5_m_per_s": 6.09, "resistivity_times_mean_free_path_1e-16_ohm_m2": 18.9}, "ground_state": {"method": "r²SCAN+rVV10", "program": "our DFT code", "energy_above_hull_meV_per_atom": 439, "magnetic_order_without_4f_moments": "none"}, "notes_on_the_results": {"notes": ["On their own k-mesh, these sums have 0.46 states per eV and atom at the Fermi level.", "The remaining notes are on the crystal's structure and ground state.", "The crystal lies 439 meV per atom above another structure of this formula, a measured one (COD 9008629) in space group Fm-3m."]}, "run_times": {"this_property": ["Our DFT code, r²SCAN+rVV10 single point with band energies, 7 runs (2 atoms, 864 k-points): from 6 s to 14 s (both of those: bands at 320 k-points) on 4 vCPUs (Intel Xeon), summing to 72 s.", "BoltzTraP2, band interpolation and Boltzmann transport, 4 runs (2 atoms, 4 bands): from 9 s (344 irreducible k-points) to 16 s (891 irreducible k-points) on 4 vCPUs (Intel Xeon), summing to 50 s.", "Together these used 8.1 vCPU-minutes."]}}